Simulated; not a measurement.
{"formula": "SrCdAs2O7", "space_group": "P-1", "property": "band gap under pressure", "method": {"name": "r²SCAN, from cells of slightly less and more volume with the shape and atoms relaxed, at 0 K", "program": "dft", "known_error": "In our tests of r²SCAN on nine mostly stiff crystals without moments, the gap's dE/d ln V was on average 1.0 eV from the measured one and its dE/dP 7 meV per GPa, though a soft crystal's error per GPa can be many times that."}, "notes": ["The remaining notes are on the crystal's structure and ground state.", "The gap in r²SCAN is typically 20 to 30% too narrow, by our tests."], "structure": {"cell": {"a": 5.798, "b": 7.157, "c": 7.49, "alpha": 100.93, "beta": 90.22, "gamma": 98.94}, "sites": [["Sr", "2i", 0.1847, 0.274, 0.4365], ["Cd", "2i", 0.1838, 0.1678, 0.9004], ["As", "2i", 0.2935, 0.6693, 0.8856], ["As", "2i", 0.3179, 0.7796, 0.3215], ["O", "2i", 0.0914, 0.8155, 0.8753], ["O", "2i", 0.1066, 0.9155, 0.3217], ["O", "2i", 0.2144, 0.4465, 0.7696], ["O", "2i", 0.2646, 0.6357, 0.4719], ["O", "2i", 0.2895, 0.6204, 0.1081], ["O", "2i", 0.4081, 0.1029, 0.6598], ["O", "2i", 0.4343, 0.2244, 0.1427]], "relaxed_in": "r²SCAN", "starting_structure": "a calculated one from the Materials Project"}, "values": {"gap_slope_with_pressure_meV_per_GPa": 31.9, "gap_slope_with_log_volume_eV": -2.37, "least_direct_gap_slope_with_log_volume_eV": -2.68, "hydrostatic_bulk_modulus_GPa": 74.1}, "ground_state": {"method": "r²SCAN", "program": "dft", "energy_above_hull_meV_per_atom": 0, "band_gap_eV": 3.4, "magnetic_order": "none"}, "notes_on_the_results": {"notes": ["With 2% less and more volume (steps of 0.02 in ln V), and the shape and atoms relaxed, the pressure changes by +1.56 and −1.40 GPa, which is a bulk modulus of 74.1 GPa. Each 1% of volume changes a by 0.24%, b by 0.34% and c by 0.41%, and the angles too.", "The r²SCAN gap changes by +47 meV when squeezed and by −47 meV when stretched, so dE/d ln V is −2.37 eV and dE/dP is 31.9 meV per GPa.", "The least direct gap changes by +54 meV when squeezed and by −53 meV when stretched, so its dE/d ln V is −2.68 eV and its dE/dP is 36.1 meV per GPa."]}, "run_times": {"this_property": ["r²SCAN relaxation in a fixed cell, 9 runs (22 atoms, 144 k-points): from 30 s (3 steps) to 57 s (6 steps) on 16 vCPUs (AMD EPYC), summing to 6.8 min.", "r²SCAN single point with band energies, 3 runs (22 atoms, 36 k-points): from 14 s (bands at 84 k-points) to 14 s (bands at 69 k-points) on 16 vCPUs (AMD EPYC), summing to 42 s.", "Together these used 2.0 vCPU-hours."]}}